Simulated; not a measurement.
{"material": "amorphous Si₁₉Te₈₁", "nominal_atomic_percent": {"Si": 19.0, "Te": 81.0}, "how_its_cells_were_made": "A learned potential (a NEP) cooled 6 melts of about 100 atoms (starting temperature 1200 K) at 0.7 K/ps, under 0.3 GPa, and another, PET-MAD, annealed them. VASP, in r²SCAN+rVV10 without spin, then relaxed each glass's atoms and volume at 0 K. The melts were cooled under a load, which was chosen to bring six trial glasses near their measured densities. So fast a quench leaves more disorder than a real glass has, and the composition may really crystallise or unmix.", "cell": "Number 1 of 6. One cell's values scatter about the glass's.", "atoms_in_the_cell": {"Si": 19, "Te": 81}, "structure": {"method": "A learned potential's quench, last relaxed in r²SCAN+rVV10 by our DFT code.", "cubic_cell_side_angstrom": 15.402, "positions_angstrom": {"Si": [[5.44, 4.65, 10.77], [14.39, 6.93, 5.0], [1.9, 14.16, 14.93], [7.55, 6.98, 0.77], [14.78, 12.63, 7.07], [7.99, 2.3, 11.7], [4.87, 11.92, 15.08], [7.37, 14.67, 5.33], [13.49, 2.23, 8.99], [13.24, 8.23, 13.66], [4.5, 9.11, 2.09], [7.44, 4.27, 2.69], [11.08, 6.5, 5.54], [1.6, 10.47, 9.16], [12.37, 15.21, 7.09], [4.45, 2.88, 12.06], [2.39, 2.94, 3.37], [10.45, 5.91, 13.98], [14.24, 14.67, 14.18]], "Te": [[5.48, 9.72, 13.96], [7.09, 14.16, 11.86], [5.12, 9.43, 9.95], [10.25, 1.89, 12.71], [6.38, 7.38, 8.07], [15.39, 2.22, 3.53], [11.49, 5.53, 11.65], [11.63, 9.93, 12.63], [8.51, 1.98, 2.63], [12.01, 11.01, 1.24], [5.81, 5.12, 0.95], [0.11, 13.14, 4.69], [7.37, 4.64, 6.99], [14.72, 2.54, 11.15], [9.21, 8.06, 4.88], [3.64, 8.63, 4.41], [3.72, 11.83, 9.29], [3.14, 15.08, 5.6], [7.19, 0.93, 9.8], [12.4, 9.35, 3.43], [0.89, 0.51, 13.44], [2.45, 8.11, 9.29], [12.57, 0.64, 0.15], [8.46, 7.53, 13.85], [5.16, 6.67, 12.23], [12.15, 6.97, 0.15], [3.44, 11.41, 1.71], [4.41, 11.15, 5.61], [3.56, 13.18, 13.34], [6.27, 2.03, 13.56], [11.42, 13.13, 2.93], [6.99, 13.15, 0.25], [11.11, 0.56, 5.0], [8.78, 9.19, 7.49], [0.45, 10.35, 6.94], [6.42, 0.31, 3.22], [8.47, 12.44, 4.93], [15.36, 5.86, 8.66], [5.43, 14.28, 6.96], [12.94, 4.53, 8.16], [12.83, 7.92, 6.75], [15.27, 12.72, 0.02], [8.85, 0.8, 6.66], [7.94, 10.5, 10.4], [3.35, 2.47, 5.66], [3.65, 7.9, 0.09], [6.08, 5.2, 4.55], [12.23, 9.4, 10.02], [12.28, 12.68, 7.29], [14.05, 6.5, 12.03], [10.23, 7.56, 9.43], [7.06, 9.14, 2.06], [7.78, 11.66, 13.29], [15.15, 8.72, 3.38], [3.45, 1.13, 10.5], [2.43, 6.12, 11.99], [2.72, 3.88, 13.67], [1.0, 5.76, 6.06], [1.63, 3.03, 9.64], [12.65, 14.02, 12.33], [8.1, 13.11, 9.49], [7.97, 4.62, 10.69], [14.74, 0.87, 7.2], [12.68, 5.38, 3.93], [0.27, 13.84, 9.19], [15.08, 2.93, 0.88], [2.86, 14.85, 1.79], [1.27, 9.04, 12.38], [15.38, 9.03, 14.76], [15.34, 5.64, 1.51], [9.8, 3.62, 14.87], [10.06, 4.31, 6.27], [3.6, 2.06, 1.32], [15.32, 11.42, 10.82], [11.33, 0.93, 9.13], [2.4, 5.47, 2.91], [13.74, 14.67, 3.14], [4.41, 5.08, 8.51], [9.4, 5.81, 2.11], [6.04, 12.05, 3.56], [11.13, 13.76, 14.69]]}}, "density": {"method": "The volume that VASP's r²SCAN+rVV10 gave after the learned potential's quench.", "known_error": "It was about 4% under the measured density in 32 chalcogenide glasses and films.", "g_per_cm3": 4.94}, "thermal_conductivity": {"method": "Calculated by the harmonic theory of Allen and Feldman, in r²SCAN+rVV10 without spin, by our plane-wave PAW DFT code. That relaxed the cell's atoms again at its volume, to 0.003 eV/Å, and found its force constants by perturbation theory, at 300 eV and Γ. They were interpolated to 4×4×4 wavevectors. The long-ranged forces of the Born charges are left out in this cell, where the filled and empty levels at that k-point, which may be a defect's, lie within 0.5 eV, and the levels there are smeared by 0.05 eV. A mode's diffusivity sums its couplings to the others by the heat flux, and we gave that sum's delta function a Gaussian's standard deviation of 0.29 meV, which is four spacings of the lower half of the modes. The modes have Bose–Einstein statistics, and the structure is frozen at every temperature. Anharmonicity, the long free paths of sound waves, any electrons' heat and a film's interfaces are left out.", "known_error": "It usually reads low, and it failed its check on changes. For about 35 chalcogenide glasses and films at room temperature, it gave a median of about 0.75 of the measured value, and 0.6 to 1.15 for eight in ten. Most bulk selenides read about 0.7, as did Ge₂Sb₂Te₅, the best-measured film, while one laboratory's films and two Te-rich glasses mostly read high. It followed the changes among bulk Ge–Ga–Se glasses, but among like tellurides it did worse than assuming none. Other temperatures are unchecked, and many such glasses soften or crystallise below 600 K.", "cautions": ["Some of these results are doubtful; see the notes after them."], "at_300_k_w_per_m_k": 0.111, "along_x_y_and_z_at_300_k_w_per_m_k": [0.109, 0.124, 0.0987], "by_temperature_w_per_m_k": {"100 K": 0.104, "150 K": 0.108, "200 K": 0.109, "250 K": 0.11, "300 K": 0.111, "400 K": 0.111, "500 K": 0.111, "600 K": 0.111}, "notes_on_the_results": {"cautions": ["In this cell, some interpolated modes away from Γ are imaginary, and are left out.", "It had an imaginary mode of 3.5 cm⁻¹ at Γ, and was pushed along that and relaxed again."]}}, "run_times": ["r²SCAN+rVV10 relaxation, perturbation theory and Allen–Feldman sums in our DFT code (100 atoms): 5,896 s on 16 vCPUs (AMD EPYC)."]}